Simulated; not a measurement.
{"material": "amorphous Al₀.₈Zr₀.₂O₁.₆ on 3C-SiC", "family": "amorphous insulators on silicon, germanium and other cubic channels", "design": {"channel": "3C-SiC", "host": "Al", "guest": "Zr", "share": 0.2, "nitrogen": 0}, "what": "one cell of amorphous Al₀.₈Zr₀.₂O₁.₆", "formula": "Al36Zr9O72", "method": "Quenched from the melt with the learned potential PET-MAD, which also gave the vibrations, and relaxed with its cell in r²SCAN (our DFT code). The gap with vibrations is from one snapshot, so its difference from the gap at rest is noisy. A gap is at Γ. It passes over one filled level for every 20 anions, and up to as many empty ones that are spread over fewer than ten atoms. Our DFT code is version 0.2.0, and VASP is version 6.6.1, in our patched build r10. PET-MAD gives forces in two ways, as the gradient of its energy and by a quicker direct prediction, which needn't agree with it. This cell was quenched with the gradient, and the glasses in the method's own check against measurements with the direct forces. The optical permittivity is from r²SCAN in VASP.", "check_against_measurements": {"summary": "This method failed its check, against internal photoemission from one group on 12 channels and photoemission from seven groups on silicon. Between channels, a change in the insulator's conduction edge over the channel's valence edge was 0.68 eV off (root mean square), where 0.5 was allowed and predicting no change gives 0.70. A change of insulator was 0.69 eV off for electrons, against 0.64, and 0.87 for holes, against 0.92. Without silica, both were about twice as far off as predicting no change. Against internal photoemission, the conduction edges of insulators other than silica lay 0.5 eV too low on silicon, on average, and 0.5 eV too high on germanium. Barriers for holes were 0.7 eV too high on average, and Al₂O₃'s and HfO₂'s on silicon 0.9 to 2.3 eV too high. Nine of the alloy channels weren't compared, SiGe among them. The channel's gap, which the barrier for electrons subtracts, is unchecked, as are the density, the permittivity and the bonds.", "properties": {}}, "caveats": ["By our own rule, a cell is partly crystallised if its cations' strongest Bragg peak is over half a perfect crystal's. Glassy ones have 0.15 to 0.4 of it, and some lie between.", "The hybrid's gaps of these glasses can miss those of real films by about 2 eV either way. Silica's is 9.9 eV against a measured 8.9 (Afanas'ev and Stesmans, 2000)."], "quench_ps": 14.4, "partly_crystallised": false, "density_g_cm3": 3.552, "optical_permittivity_zz": 3.06, "gap_ev": {"r2scan": 4.706, "hse06": 5.824, "dielectric_dependent_pbe0": 7.338, "dielectric_dependent_pbe0_with_vibrations": 7.202}, "cations": {"Al": {"anions_around": 4.5, "median_bond_angstrom": 1.802}, "Zr": {"anions_around": 6.333, "median_bond_angstrom": 2.15}}, "largest_force_left_ev_angstrom": 0.022, "structure_from_learned_potential": {"lattice_angstrom": [[11.148, 0.0, 0.0], [0.0, 11.148, 0.0], [0.0, 0.0, 11.148]], "sites_fractional": [["O", 0.7893, 0.7497, 0.0174], ["Al", 0.0323, 0.0281, 0.9567], ["O", 0.5297, 0.3238, 0.7961], ["O", 0.9888, 0.5115, 0.6903], ["Al", 0.0707, 0.8846, 0.1964], ["O", 0.0919, 0.181, 0.9774], ["Al", 0.4423, 0.1975, 0.7519], ["O", 0.885, 0.3589, 0.8857], ["O", 0.9522, 0.0828, 0.4998], ["Al", 0.8691, 0.8807, 0.7515], ["O", 0.5592, 0.8528, 0.6234], ["O", 0.7242, 0.1828, 0.811], ["O", 0.0193, 0.0135, 0.1128], ["O", 0.1711, 0.7487, 0.2789], ["O", 0.3916, 0.672, 0.6107], ["O", 0.156, 0.1089, 0.5924], ["O", 0.7656, 0.9435, 0.1795], ["O", 0.4952, 0.3814, 0.0989], ["Al", 0.2412, 0.127, 0.2547], ["Al", 0.1011, 0.8419, 0.7745], ["O", 0.308, 0.1648, 0.8319], ["O", 0.7099, 0.2687, 0.5674], ["O", 0.1544, 0.3014, 0.4751], ["O", 0.7522, 0.9674, 0.67], ["O", 0.3986, 0.2262, 0.6027], ["Al", 0.1147, 0.5861, 0.6336], ["Zr", 0.4883, 0.6763, 0.2056], ["O", 0.8024, 0.7449, 0.6727], ["Al", 0.7448, 0.1071, 0.1663], ["Al", 0.2732, 0.8535, 0.3489], ["O", 0.3832, 0.8291, 0.2242], ["Al", 0.3367, 0.6987, 0.7547], ["O", 0.6212, 0.6928, 0.4853], ["Al", 0.6316, 0.3942, 0.2215], ["Al", 0.4454, 0.9384, 0.1347], ["O", 0.9364, 0.3317, 0.443], ["O", 0.6766, 0.0464, 0.0163], ["Al", 0.7032, 0.8087, 0.5651], ["O", 0.148, 0.3743, 0.8157], ["Zr", 0.169, 0.6072, 0.1574], ["O", 0.4892, 0.0457, 0.7679], ["O", 0.2202, 0.4306, 0.2278], ["O", 0.189, 0.5646, 0.4971], ["Al", 0.874, 0.6123, 0.6155], ["O", 0.5727, 0.1078, 0.4728], ["Al", 0.4575, 0.0382, 0.3974], ["O", 0.3543, 0.5813, 0.1303], ["Al", 0.4754, 0.7662, 0.5115], ["O", 0.2055, 0.9725, 0.2503], ["Al", 0.6091, 0.947, 0.7396], ["Al", 0.7355, 0.5884, 0.0132], ["O", 0.7766, 0.4787, 0.6277], ["O", 0.5717, 0.5383, 0.2711], ["O", 0.7521, 0.9003, 0.441], ["O", 0.1442, 0.8697, 0.4615], ["Al", 0.0712, 0.9821, 0.5464], ["Al", 0.2105, 0.2599, 0.9082], ["O", 0.9518, 0.8339, 0.3024], ["O", 0.3836, 0.5576, 0.8481], ["O", 0.4162, 0.7942, 0.8596], ["O", 0.437, 0.4449, 0.5124], ["O", 0.2505, 0.8382, 0.7277], ["Al", 0.4939, 0.2081, 0.1903], ["Zr", 0.5056, 0.455, 0.9279], ["O", 0.3675, 0.9911, 0.014], ["O", 0.4021, 0.8999, 0.4445], ["O", 0.8517, 0.6224, 0.4496], ["Zr", 0.3285, 0.9694, 0.8485], ["O", 0.897, 0.5624, 0.9973], ["O", 0.0358, 0.5574, 0.2852], ["Al", 0.3369, 0.3876, 0.1322], ["Al", 0.5452, 0.7658, 0.937], ["Al", 0.7101, 0.8908, 0.0374], ["O", 0.9732, 0.776, 0.8436], ["O", 0.0063, 0.92, 0.675], ["O", 0.9494, 0.2682, 0.6755], ["O", 0.7043, 0.7172, 0.2634], ["O", 0.9813, 0.3494, 0.1465], ["O", 0.0544, 0.7648, 0.0883], ["Al", 0.2641, 0.1981, 0.5241], ["Al", 0.8019, 0.3856, 0.4999], ["Al", 0.6974, 0.6004, 0.375], ["Zr", 0.7645, 0.0829, 0.4838], ["O", 0.4899, 0.0513, 0.2371], ["O", 0.1453, 0.9536, 0.8836], ["O", 0.573, 0.6258, 0.0099], ["Zr", 0.034, 0.7039, 0.4052], ["O", 0.6801, 0.4861, 0.8789], ["O", 0.6521, 0.86, 0.8685], ["O", 0.8921, 0.999, 0.8833], ["O", 0.14, 0.5664, 0.9911], ["O", 0.7401, 0.4549, 0.1121], ["O", 0.0172, 0.6993, 0.5857], ["O", 0.8589, 0.1738, 0.0629], ["Al", 0.9471, 0.7115, 0.986], ["Al", 0.0219, 0.2238, 0.5436], ["Al", 0.7886, 0.1128, 0.93], ["Al", 0.997, 0.3774, 0.7728], ["O", 0.3247, 0.1313, 0.3932], ["O", 0.5062, 0.3058, 0.3154], ["O", 0.6469, 0.2339, 0.1627], ["O", 0.5575, 0.8378, 0.0808], ["O", 0.1029, 0.2001, 0.2521], ["O", 0.1971, 0.6158, 0.7604], ["O", 0.7846, 0.1279, 0.3217], ["Al", 0.7919, 0.8436, 0.2955], ["Al", 0.2282, 0.5053, 0.8788], ["O", 0.2996, 0.3778, 0.9746], ["O", 0.3356, 0.2206, 0.1603], ["Al", 0.8807, 0.4099, 0.0417], ["Zr", 0.5365, 0.306, 0.487], ["Al", 0.3482, 0.5698, 0.4931], ["Al", 0.0091, 0.1877, 0.1223], ["Zr", 0.7336, 0.348, 0.7636], ["Zr", 0.0688, 0.3769, 0.3171], ["O", 0.399, 0.6758, 0.385], ["O", 0.7069, 0.4275, 0.3829]]}, "structure_after_r2scan": {"lattice_angstrom": [[11.176, -0.113, 0.036], [-0.113, 11.074, 0.003], [0.036, 0.003, 11.124]], "sites_fractional": [["O", 0.7897, 0.7511, 0.0193], ["Al", 0.032, 0.0283, 0.9556], ["O", 0.5315, 0.3241, 0.7947], ["O", 0.9878, 0.5099, 0.6919], ["Al", 0.0693, 0.8861, 0.195], ["O", 0.0914, 0.1821, 0.9774], ["Al", 0.4429, 0.1972, 0.7497], ["O", 0.8841, 0.3573, 0.8875], ["O", 0.9538, 0.0834, 0.4975], ["Al", 0.8686, 0.8822, 0.7522], ["O", 0.5592, 0.8547, 0.623], ["O", 0.7216, 0.179, 0.8107], ["O", 0.0169, 0.0131, 0.1117], ["O", 0.1709, 0.7467, 0.2812], ["O", 0.3903, 0.6715, 0.6093], ["O", 0.156, 0.1104, 0.5945], ["O", 0.7638, 0.9448, 0.1812], ["O", 0.4961, 0.3784, 0.0961], ["Al", 0.2391, 0.1282, 0.2543], ["Al", 0.1001, 0.8432, 0.7725], ["O", 0.3089, 0.1654, 0.8311], ["O", 0.7118, 0.2678, 0.5693], ["O", 0.1564, 0.3008, 0.4735], ["O", 0.7531, 0.9671, 0.6691], ["O", 0.4004, 0.2246, 0.6008], ["Al", 0.1146, 0.5846, 0.6338], ["Zr", 0.4899, 0.6758, 0.2081], ["O", 0.8029, 0.7454, 0.6724], ["Al", 0.7433, 0.1087, 0.1674], ["Al", 0.271, 0.8564, 0.3475], ["O", 0.3799, 0.8257, 0.2225], ["Al", 0.3359, 0.6996, 0.7534], ["O", 0.6217, 0.692, 0.4883], ["Al", 0.6314, 0.3936, 0.2202], ["Al", 0.4437, 0.937, 0.1336], ["O", 0.9372, 0.334, 0.4474], ["O", 0.6758, 0.0466, 0.0176], ["Al", 0.7036, 0.8107, 0.5673], ["O", 0.1491, 0.3734, 0.8152], ["Zr", 0.1709, 0.6066, 0.1581], ["O", 0.4898, 0.0463, 0.767], ["O", 0.221, 0.431, 0.2301], ["O", 0.1887, 0.5623, 0.497], ["Al", 0.8745, 0.6127, 0.6172], ["O", 0.5738, 0.1095, 0.4703], ["Al", 0.4566, 0.0404, 0.3963], ["O", 0.3576, 0.5758, 0.1299], ["Al", 0.4766, 0.7661, 0.5104], ["O", 0.2043, 0.9723, 0.2472], ["Al", 0.6095, 0.9494, 0.7403], ["Al", 0.7358, 0.5881, 0.0126], ["O", 0.7758, 0.4791, 0.6302], ["O", 0.5731, 0.5362, 0.2701], ["O", 0.7533, 0.9015, 0.4414], ["O", 0.1435, 0.8719, 0.4605], ["Al", 0.0708, 0.9838, 0.5453], ["Al", 0.2117, 0.2594, 0.9073], ["O", 0.9514, 0.8331, 0.3014], ["O", 0.3845, 0.5586, 0.8457], ["O", 0.4159, 0.7946, 0.8588], ["O", 0.4367, 0.4432, 0.5122], ["O", 0.2496, 0.8381, 0.7269], ["Al", 0.492, 0.2096, 0.1859], ["Zr", 0.5042, 0.4555, 0.9262], ["O", 0.3676, 0.9902, 0.0135], ["O", 0.4023, 0.8986, 0.4421], ["O", 0.8513, 0.6203, 0.4498], ["Zr", 0.3282, 0.9691, 0.848], ["O", 0.8974, 0.5639, 0.9958], ["O", 0.0353, 0.5562, 0.2845], ["Al", 0.3379, 0.3915, 0.1327], ["Al", 0.5436, 0.765, 0.9362], ["Al", 0.7093, 0.8911, 0.0388], ["O", 0.9722, 0.7771, 0.8439], ["O", 0.0057, 0.9208, 0.6743], ["O", 0.9521, 0.2642, 0.6786], ["O", 0.7022, 0.7185, 0.2651], ["O", 0.9825, 0.3506, 0.1468], ["O", 0.0571, 0.7649, 0.0881], ["Al", 0.2652, 0.1991, 0.5236], ["Al", 0.8027, 0.3879, 0.5016], ["Al", 0.6952, 0.6001, 0.3764], ["Zr", 0.7657, 0.0862, 0.4842], ["O", 0.4876, 0.0519, 0.2354], ["O", 0.1445, 0.9547, 0.8825], ["O", 0.5734, 0.6248, 0.0081], ["Zr", 0.0328, 0.7032, 0.4048], ["O", 0.681, 0.4847, 0.8813], ["O", 0.6521, 0.8609, 0.8686], ["O", 0.8911, 0.9998, 0.8833], ["O", 0.1426, 0.5636, 0.993], ["O", 0.7427, 0.4561, 0.1144], ["O", 0.0189, 0.6982, 0.5861], ["O", 0.8583, 0.1748, 0.0635], ["Al", 0.9466, 0.7143, 0.9874], ["Al", 0.0242, 0.2243, 0.5455], ["Al", 0.7888, 0.1138, 0.9302], ["Al", 0.9974, 0.3756, 0.7752], ["O", 0.3226, 0.1291, 0.3926], ["O", 0.5033, 0.3053, 0.314], ["O", 0.6468, 0.2341, 0.1643], ["O", 0.5559, 0.8364, 0.0812], ["O", 0.1009, 0.1986, 0.2527], ["O", 0.1966, 0.6146, 0.761], ["O", 0.7866, 0.1314, 0.3216], ["Al", 0.7924, 0.8451, 0.2963], ["Al", 0.2295, 0.505, 0.8789], ["O", 0.3011, 0.3786, 0.9739], ["O", 0.3336, 0.2219, 0.1597], ["Al", 0.8818, 0.411, 0.0429], ["Zr", 0.5399, 0.3083, 0.4842], ["Al", 0.3477, 0.5668, 0.4926], ["Al", 0.0081, 0.1878, 0.1226], ["Zr", 0.7319, 0.3464, 0.7653], ["Zr", 0.0686, 0.3762, 0.3181], ["O", 0.4045, 0.6713, 0.3841], ["O", 0.7032, 0.4257, 0.3876]]}, "run_times": ["r²SCAN and HSE06 on the channel's crystal in our DFT code (8 atoms): 9 s on 16 vCPUs (AMD EPYC).", "melt and quench of the insulator on the channel with PET-MAD, 10 runs (241 atoms): 637 to 1,521 s each on 16 vCPUs (AMD EPYC, Intel Xeon).", "r²SCAN relaxation of the stack in our DFT code, 10 runs (241 atoms): 61 to 133 s each on 16 vCPUs (AMD EPYC, Intel Xeon).", "melt, quench and vibrations of the glass with PET-MAD, on its energy's gradient, 6 runs (117 atoms): 4,792 to 5,523 s each on 4 vCPUs (AMD EPYC).", "r²SCAN relaxation of the glass in our DFT code, 6 runs (117 atoms): 91 to 323 s each on 16 vCPUs (AMD EPYC, Intel Xeon).", "levels of the glass in our DFT code, once with HSE06 and twice with dielectric-dependent PBE0, 6 runs (117 atoms): 148 to 467 s each on 16 vCPUs (AMD EPYC, Intel Xeon)."]}